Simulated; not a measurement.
{"formula": "Sr3(SeO3)2Cl2", "space_group": "C2", "property": "refractive index and optical absorption", "method": {"name": "r²SCAN by independent particles, moved to HSE06's gap, without excitons, local fields, phonons or spin–orbit coupling", "program": "dft", "known_error": "In our tests on 54 crystals with direct gaps over 1.2 eV, it missed the refractive index measured below the gap by 3% on average, while Abbe numbers were about a quarter too high, and absorption near the edge was often only half the measured."}, "notes": ["Local fields, which are strong in a molecule or a molecular ion, would lower the index most along its bonds, and can halve the birefringence.", "Coordinates of k are in the reciprocal axes of the conventional cell.", "The remaining notes are on the crystal's structure and ground state.", "The gap in r²SCAN is typically 20 to 30% too narrow, by our tests."], "structure": {"cell": {"a": 13.218, "b": 5.571, "c": 6.669, "beta": 96.27}, "sites": [["Sr", "2a", 0, 0, 0], ["Sr", "4c", 0.2133, 0.5418, 0.2142], ["Se", "4c", 0.0948, 0.5424, 0.7354], ["Cl", "4c", 0.1611, 0.0514, 0.3755], ["O", "4c", 0.0269, 0.5883, 0.2261], ["O", "4c", 0.1315, 0.2993, 0.8839], ["O", "4c", 0.1514, 0.7669, 0.8867]], "relaxed_in": "r²SCAN", "starting_structure": "a calculated one from the Materials Project"}, "values": {"refractive_index_at_long_wavelengths": 1.75, "electronic_permittivity": 3.07, "refractive_index_at_589_nm": 1.77, "refractive_index_at_589_nm_by_polarisation": {"at 11° from c": 1.71, "along b": 1.8, "at 17° from a": 1.82}, "birefringence_at_long_wavelengths": 0.108, "birefringence_at_589_nm": 0.115, "abbe_number": 45, "onset_of_direct_absorption_at_1_per_μm_eV": 5.75, "onset_above_band_gap_eV": 0.06, "onset_of_direct_absorption_at_10_per_μm_eV": 6.54, "direct_absorption_at_589_nm_per_μm": 0, "efficiency_of_an_ideal_solar_cell_0.5_μm_thick_by_direct_absorption_percent": 0.0}, "ground_state": {"method": "r²SCAN", "program": "dft", "energy_above_hull_meV_per_atom": 0, "magnetic_order": "none"}, "notes_on_the_results": {"notes": ["Every transition is moved up by 0.98 eV, which makes the least direct gap 5.69 eV, as in HSE06. That is also its band gap.", "The transition across r²SCAN's least direct gap, at a point near k = (0.99, 0.32, −0.5), is weak: its Kane energy 2|p|²/m is 0.17 eV, as a mean over polarisations. The first transition at that point whose mean Kane energy is 1 eV or more lies 1.46 eV higher.", "Some polarisation reaches 1 per μm at 5.70 eV, and at 6.35 eV all of them do, a spread of 0.65 eV. The first polarisation lies along b and the last along c, 90° apart.", "Up to 13 eV, the mean ε₂, smoothed by 0.1 eV, has peaks of 3.6 at 7.3 eV, 3.5 at 9.5 eV and 4.5 at 11.2 eV.", "The onsets share the error of HSE06's gap. In our tests on crystals other than halides to which it gave 4 to 6 eV, HSE06 missed 14 measured band gaps by 0.4 eV on average, nearly always too narrow, and 28 edges of absorption by as much, either way."]}, "run_times": {"this_property": ["HSE06 single point with band energies (13 atoms, 30 k-points, bands at 5 k-points): 12 s on 16 vCPUs (Intel Xeon 6975P-C).", "r²SCAN single point with independent-particle optics (13 atoms, 90 k-points, 120 bands, k·p interpolation between the k-points): 2.6 min on 4 vCPUs (Intel Xeon).", "r²SCAN single point with independent-particle optics (13 atoms, 90 k-points, 1 k-point for the optics, 44 empty bands): 56 s on 4 vCPUs (Intel Xeon).", "Together these used 17 vCPU-minutes."]}}